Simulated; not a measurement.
{"molecule": "SbOBr", "what": "The cross section and rate for the ionisation of bromooxoantimony by electrons, with its polarisability, in the gas", "formula": "BrOSb", "about": "Each species is calculated as one molecule in vacuum, in its lowest form found. Molecules are chosen to fill series, and some have never been made.", "series": ["The ions of MOBr, in the gas", "The ions of Sb(O)X, in the gas", "The ions of SbOₙBr, in the gas", "The ions of SbOBrₙ, in the gas"], "method": {"structure": "The lowest form found of the neutral, a singlet, from starts that the learned potential OrbMol-v2 proposed. It was relaxed in ωB97X-D3(BJ), in PySCF.", "cross_section": "The binary-encounter-Bethe (BEB) model of Kim and Rudd (Phys. Rev. A 50, 3954), a formula with no fitted constant, on the binding and kinetic energies of Hartree–Fock orbitals from PySCF 2.15.1. Those are in def2-TZVP. The level with the largest share (54%) of the orbital that ωB97X-D3(BJ)'s ion lacks is moved to ωB97M-V's vertical ionisation energy, as is any that lies above that, and the others keep Hartree–Fock's energies, which are often too deep. The rates depend strongly on those levels, so they're rougher than the peak. It's the total over all the ions that a collision gives, but leaves out excitation followed by autoionisation. Orbitals of like energies are listed together. Atoms beyond Ne have that basis uncontracted, and SBKJC core potentials, after Huo and Kim (Chem. Phys. Lett. 319, 576). Ionisation from those cores is left out.", "on_G₀W₀'s_levels": "The same sum, on ωB97X-D3(BJ)'s orbitals in that basis, with their binding energies from PySCF's G₀W₀ (density-fitted, by analytic continuation), and with no level moved. Each estimates a band of the photoelectron spectrum, without spin–orbit coupling, though beyond about 20 eV a real band often breaks up into satellites. Levels that DFT puts deeper than 40 eV only keep DFT's energies, and are marked so. A level's make-up is Löwdin's, in the free atoms' orbitals.", "dipole_and_polarisability": "ωB97M-V without its VV10 term, in PySCF, with all electrons in x2c-TZVPPall and diffuse functions. The polarisability is the electronic part alone, from the dipole in small static fields."}, "checks_against_measurements": ["On 13 measured peak cross sections of main-group molecules (etchants, CO2 and halides of Si, Ga, Ge and Sn), BEB on Hartree–Fock's levels is off by a mean of 1.54 Å² (20.6%), and it misses the limits that were set beforehand (20% in values, 50% in their differences, and 85% of those with the right sign). Its mean signed error is -9.8%, and its largest is 3.71 Å². Its differences between related molecules are 38% off, and 10 of the 11 that are clearly not zero have the right sign. On those 13, BEB on G₀W₀'s levels is off by 22.7%, and misses the limits too. On 7 more (alcohols, oxides of nitrogen and C2H2), which are too few to judge, the two are off by 12.5% and 20.6%, or 16.1% and 19.5% with a rough value for SiMe4.", "The rates, and the cross sections away from the peak, aren't checked.", "On 240 measured photoelectron bands up to 20 eV, of 50 small closed-shell molecules with no metal (matched in order), G₀W₀ is off by a mean of 0.24 eV (1.6%) and at most 1.0 eV, which passes the limit of 3% that was set beforehand. On 58 measured first bands of closed shells, many with heavy atoms, G₀W₀ is off by a mean of 0.15 eV (1.3%) and at most 0.5 eV, which passes the limit of 3% that was set beforehand. Radicals' aren't checked.", "On 16 measured polarisabilities (of hydrides, halides, three metallocenes and OsO4), ωB97M-V is off by a mean of 0.31 Å³ (3.6%), which passes the limit of 6% that was set beforehand, as do its trends. It had no case like this one, so this counts as unchecked."], "vertical_ionisation_energy_eV": {"ωB97M-V": 10.04, "PBE0-D3(BJ)": 9.93, "r²SCAN-D4": 9.95, "B2GP-PLYP-D3(BJ)": 10.31, "CCSD(T)": 10.19}, "Hartree–Fock_orbitals_[binding_eV,kinetic_eV,electrons]": [[10.9, 28.3, 2, "moved to the ionisation energy"], [11.5, 31.6, 2], [11.6, 27.7, 2], [12.6, 30.0, 2], [13.3, 40.5, 2], [14.1, 37.5, 2], [18.9, 22.9, 2], [28.3, 13.3, 2], [33.7, 71.3, 2], [559.0, 794.7, 2]], "BEB_cross_section_Å²": {"12 eV": 0.37, "15 eV": 1.71, "20 eV": 3.94, "30 eV": 6.78, "50 eV": 8.91, "70 eV": 9.24, "100 eV": 8.83, "200 eV": 6.83, "500 eV": 3.93, "1000 eV": 2.36}, "its_peak": {"eV": 68, "Å²": 9.24}, "BEB_rate_coefficient_for_Maxwellian_electrons_m³_per_s": {"kT = 2 eV": {"value": 2.5e-16, "with_the_methods'_highest_and_lowest_ionisation_energies": [2.3e-16, 2.6e-16]}, "kT = 3 eV": {"value": 2.1e-15, "with_the_methods'_highest_and_lowest_ionisation_energies": [2e-15, 2.2e-15]}, "kT = 5 eV": {"value": 1.4e-14, "with_the_methods'_highest_and_lowest_ionisation_energies": [1.3e-14, 1.4e-14]}, "kT = 10 eV": {"value": 6.9e-14, "with_the_methods'_highest_and_lowest_ionisation_energies": [6.8e-14, 7e-14]}}, "on_G₀W₀'s_levels": {"G₀W₀_levels_[binding_eV,kinetic_eV,electrons,make-up]": [[10.2, 40.0, 2, "49% O 2p, 29% Br 4p"], [10.8, 31.1, 4, "66% Br 4p, 30% O 2p"], [11.9, 30.4, 2, "39% O 2p, 32% Br 4p"], [12.1, 36.0, 2, "47% O 2p, 25% Br 4p"], [12.9, 33.1, 2, "38% O 2p, 36% Br 4p"], [17.3, 22.2, 2, "56% Sb 5s"], [24.3, 14.3, 2, "87% Br 4s"], [28.1, 70.1, 2, "77% O 2s"], [522.7, 794.0, 2, "100% O 1s", "DFT's"]], "BEB_cross_section_Å²": {"12 eV": 0.479, "15 eV": 2.13, "20 eV": 4.57, "30 eV": 7.64, "50 eV": 9.89, "70 eV": 10.2, "100 eV": 9.69, "200 eV": 7.46, "500 eV": 4.27, "1000 eV": 2.56}, "its_peak": {"eV": 66, "Å²": 10.2}, "BEB_rate_coefficient_for_Maxwellian_electrons_m³_per_s": {"kT = 2 eV": 3.1e-16, "kT = 3 eV": 2.6e-15, "kT = 5 eV": 1.6e-14, "kT = 10 eV": 7.9e-14}, "agreement": "Its first level, at 10.22 eV, is 2% above ωB97M-V's vertical ionisation energy without its spin–orbit shift. Its peak is 10% above that on Hartree–Fock's levels, and its rate at kT = 3 eV is 20% above theirs."}, "in_ωB97M-V": {"dipole_moment_D": 3.76, "mean_polarisability_Å³": 9.57}, "atoms_in_ωB97X-D3(BJ)_Å": "Sb 0.000 0.000 0.000; O -1.630 -0.669 0.288; Br 1.087 -1.651 -1.514", "run_times": ["ωB97X-D3(BJ) relaxations of a neutral species, with its vibrations, and its single points in four functionals and with spin–orbit coupling, and its ions at that structure, its Hartree–Fock orbitals and its dipole in small fields, in PySCF (3 atoms): 270 s on 4 vCPUs (AMD EPYC).", "ωB97X-D3(BJ) single points of a neutral and its cation, with the neutral's Hartree–Fock orbitals and G0W0 levels, in PySCF (3 atoms): 31 s on 4 vCPUs (Intel Xeon)."]}